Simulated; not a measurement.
{"formula": "Sr3InO", "space_group": "P6_3/mmc", "property": "optical response and colour of a metal", "method": {"name": "r²SCAN+rVV10", "program": "dft", "known_error": "In our tests on 21 metals, its reflectance near 633 nm missed the measured one by 4 percentage points in the median, but by 19 to 28 in copper, TiN and AuAl₂, and in an earlier test by 38 in VN."}, "notes": ["The spectrum is that of independent particles, without local fields or spin–orbit coupling. The free electrons' damping isn't calculated, but taken as 0.1 eV. The transitions between bands are smeared by 0.1 eV, and their lifetimes, which would smooth peaks and dips, are left out.", "A reflectance is a flat surface's at normal incidence, and the colour is that of its mirror reflection in daylight. They and ε are means over polarisations. The film is free-standing and has that mean ε, and the sunlight is AM1.5G. The sphere is far smaller than the wavelength, and a value for a range is a mean over photon energy.", "These are the figures of the magnetic order that is given, and can change much with that order. The plasma energy and colour can be far off if the moments are false.", "The lowest plasmon is taken as the first energy at which ε₁ rises through zero with an ε₂ under 2, or under 5 if that zero is sharp. The strongest peak of energy loss can lie far higher.", "The remaining notes are on the crystal's structure and ground state.", "r²SCAN+rVV10 can give a metal moments that are too large, or that the real one lacks, and can choose the wrong order."], "values": {"unscreened_plasma_energy_of_free_electrons_eV": 2.1, "least_unscreened_plasma_energy_over_polarisations_eV": 1.82, "polarisation_of_plasmon_and_onset": "along c", "lowest_plasmon_eV": 0.94, "interband_onset_eV": null, "width_of_clear_window_above_plasmon_eV": 0.0, "reflectance_percent": {"450 nm": 33, "550 nm": 52, "633 nm": 50, "650 nm": 48}, "permittivity_at_633_nm": {"ε1": 0.82, "ε2": 18}, "interband_ε2": {"0.5 eV": 20, "0.75 eV": 16, "1 eV": 8.9, "1.25 eV": 5.8, "1.5 eV": 9.1, "2 eV": 17, "3 eV": 4.4, "5 eV": 4.2}, "colour_CIELAB": {"L*": 76, "a*": -6, "b*": 18, "C*": 19}, "sunlight_absorbed_by_an_opaque_piece_percent": 58, "daylight_through_a_10_nm_film_percent": 39, "width_of_hyperbolic_range_eV": 0.0, "absorption_of_a_small_sphere_in_water_um2_per_um3": {"400 to 700 nm": 31, "700 to 1350 nm": 7.1}, "mean_interband_ε2_from_800_to_2500_nm": 11}, "structure": {"cell": {"a": 7.335, "c": 6.153}, "sites": [["Sr", "6h", 0.8407, 0.6814, 0.25], ["In", "2c", "1/3", "2/3", 0.25], ["O", "2a", 0, 0, 0]], "relaxed_in": "r²SCAN+rVV10", "starting_structure": "a calculated one from the Alexandria database"}, "ground_state": {"method": "r²SCAN+rVV10", "program": "dft", "energy_above_hull_meV_per_atom": 21, "magnetic_order": "ferromagnetic"}, "notes_on_the_results": {"notes": ["The free electrons' plasma energy is 2.10 eV (1.8 across c and 2.6 along c). The plasmon is given for light polarised along c, where the crystal conducts best. With the transitions between bands, the lowest plasmon lies at 0.94 eV, where that polarisation's ε₁ rises through zero and ε₂, with the free electrons' part, is 2.0. With such a loss a zero counts only if its width is under a fifth of its energy, and this one's width is 0.12 eV, which depends on the assumed damping. By axis, the lowest plasmons are: 7.68 eV (a zero at 0.35 eV is too damped) across c and 0.94 eV along c.", "Up to 8 eV, the mean ε₂ of the transitions between bands has a local peak of 18 at 1.9 eV. For light polarised along c, the ε₂ of the transitions between bands is already over 1 at 0.3 eV, the lowest energy that is looked at, so no onset is given. It is over 1 at the plasmon, so no clear window, in which it would stay under 1, opens there.", "At 633 nm, by axis, ε is 1.7 + 14i across c and −0.85 + 25i along c. Depending on the polarisation, it reflects 46% across c and 58% along c, a contrast of 12 points.", "Between 0.5 and 5 eV, a small sphere of it in water absorbs with its most prominent peak at 2.55 eV, where its cross-section for each volume is 45 μm² per μm³ and ε is −1.8 + 3.9i. By 5 eV that cross-section has risen further, to 69. The sphere's plasmon needs ε₁ near −3.5 and a small ε₂.", "From 0.36 eV to 0.83 eV, ε₁ is negative for one polarisation and positive for another, and that is the widest of several such stretches. But to count as hyperbolic it has to be larger in size than ε₂ in both, and no such range is 0.05 eV wide. Within that stretch it comes nearest at 0.66 eV, where ε is 4.9 + 24i across c and −14 + 5.7i along c.", "The remaining notes are on the crystal's structure and ground state.", "The crystal's relaxation began in space group C2/m with 10 atoms in the primitive cell, and ended within 0.03 Å of the higher symmetry of space group P6_3/mmc.", "The crystal lies 21 meV per atom above another structure of this formula, one from OQMD in space group Pm-3m."]}, "run_times": {"this_property": ["r²SCAN+rVV10 single point with independent-particle optics (10 atoms, 384 k-points, 108 empty bands, spin-polarised): 36 min on 16 vCPUs (AMD EPYC)."]}}